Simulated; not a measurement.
{"formula": "Y4Ag3In2", "space_group": "C2/m", "property": "optical response and colour of a metal", "method": {"name": "r²SCAN", "program": "dft", "known_error": "In our tests on 21 metals, its reflectance near 633 nm missed the measured one by 4 percentage points in the median, but by 19 to 28 in copper, TiN and AuAl₂, and in an earlier test by 38 in VN."}, "notes": ["The spectrum is that of independent particles, without local fields or spin–orbit coupling. The free electrons' damping isn't calculated, but taken as 0.1 eV. The transitions between bands are smeared by 0.1 eV, and their lifetimes, which would smooth peaks and dips, are left out.", "A reflectance is a flat surface's at normal incidence, and the colour is that of its mirror reflection in daylight. They and ε are means over polarisations. The film is free-standing and has that mean ε, and the sunlight is AM1.5G. The sphere is far smaller than the wavelength, and a value for a range is a mean over photon energy.", "r²SCAN puts the filled d bands of Ag too high, so any transitions from them begin too low, in a true metal by some tenths of an eV.", "The lowest plasmon is taken as the first energy at which ε₁ rises through zero with an ε₂ under 2, or under 5 if that zero is sharp. The strongest peak of energy loss can lie far higher. Over 8 eV ε₁ often grazes zero, so the plasmon can be many eV wide, and another zero could have counted. Its energy hasn't been tested against measurement."], "values": {"unscreened_plasma_energy_of_free_electrons_eV": 2.72, "least_unscreened_plasma_energy_over_polarisations_eV": 2.31, "polarisation_of_plasmon_and_onset": "in the direction in which the crystal conducts best", "lowest_plasmon_eV": 11.75, "interband_onset_eV": null, "reflectance_percent": {"450 nm": 49, "550 nm": 52, "633 nm": 54, "650 nm": 54}, "permittivity_at_633_nm": {"ε1": -1.8, "ε2": 18}, "interband_ε2": {"0.5 eV": 48, "0.75 eV": 38, "1 eV": 34, "1.25 eV": 30, "1.5 eV": 23, "2 eV": 17, "3 eV": 11, "5 eV": 5.6}, "plasmonic_quality_−ε1/ε2_at_633_nm": 0.1, "colour_CIELAB": {"L*": 77, "a*": 1, "b*": 3, "C*": 3}, "sunlight_absorbed_by_an_opaque_piece_percent": 44, "daylight_through_a_10_nm_film_percent": 28, "width_of_hyperbolic_range_eV": 0.0, "absorption_of_a_small_sphere_in_water_um2_per_um3": {"400 to 700 nm": 19, "700 to 1350 nm": 5.7}, "mean_interband_ε2_from_800_to_2500_nm": 33}, "structure": {"cell": {"a": 10.159, "b": 4.927, "c": 9.074, "beta": 104.97}, "sites": [["Y", "4i", 0.0676, 0, 0.3486], ["Y", "4i", 0.3641, 0, 0.1042], ["Ag", "2a", 0, 0, 0], ["Ag", "4i", 0.3657, 0, 0.4339], ["In", "4i", 0.2644, 0, 0.7318]], "relaxed_in": "r²SCAN", "starting_structure": "a calculated one from the Alexandria database"}, "ground_state": {"method": "r²SCAN", "program": "dft", "energy_above_hull_meV_per_atom": 70, "magnetic_order": "none"}, "notes_on_the_results": {"notes": ["The free electrons' plasma energy is 2.72 eV (3.2 at 17° from a, 2.6 along b and 2.3 at 32° from c). The plasmon is given for light polarised in the direction in which the crystal conducts best. That polarisation's ε₁ first rises through zero at 4.80 eV, but with an ε₂ of 4.9 that is too damped to count as a plasmon. With such a loss a zero counts only if its width is under a fifth of its energy, and this one's width is 2.81 eV. The lowest zero that is sharp, or has little loss, is the plasmon at 11.75 eV.", "Up to 8 eV, the mean ε₂ of the transitions between bands has a local peak of 7.2 at 5.6 eV. For light polarised in the direction in which the crystal conducts best, the ε₂ of the transitions between bands is already over 1 at 0.3 eV, the lowest energy that is looked at, so no onset is given. A clear window, in which it stays under 1 just above the plasmon, is looked for only where the plasmon lies under 5 eV.", "At 633 nm, by axis, ε is −3.3 + 18i at 14° from a, −2.5 + 20i at 29° from c and 0.33 + 16i along b. Depending on the polarisation, the reflectance runs from 49 to 57%, a contrast of 8 points.", "The absorption of a small sphere of it in water has no strong, clear peak between 0.5 and 5 eV, but rises to 73 μm² per μm³ by 5 eV. The sphere's plasmon needs ε₁ near −3.5 and a small ε₂.", "From 0.3 eV, the lowest energy that is looked at, to 1.75 eV, ε₁ is negative for one polarisation and positive for another, and that is the widest of several such stretches. But to count as hyperbolic it has to be larger in size than ε₂ in both, and no such range is 0.05 eV wide. Within that stretch it comes nearest at 0.73 eV, where ε is −10 + 36i at 7° from a and 12 + 40i nearly perpendicular to the ab plane."]}, "run_times": {"this_property": ["r²SCAN single point with independent-particle optics (9 atoms, 288 k-points, 144-point k-mesh for the optics, 147 bands, k·p interpolation between the k-points): 2.3 min on 4 vCPUs (AMD EPYC)."]}}